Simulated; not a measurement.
{"formula": "CaBi2F11", "space_group": "Ibam", "property": "orbital make-up of the electronic states", "method": {"name": "r²SCAN, with Löwdin's projections of the states", "program": "our DFT code", "known_error": "In our tests on 61 crystals, our DFT code and VASP agreed within 0.05 eV on a centre and 1 point on a share nine times in ten, but another choice of orbitals often changes a share by 10 to 60% of itself, and typically moves a centre by 0.1 eV, or by 0.3 for an early metal's d and 0.7 for a metal's p."}, "notes": ["Our DFT code projects the states on free atoms' orbitals, made orthogonal by Löwdin's method, and our own script averages over energy, so counts and shares are approximate.", "A shell's centre is the mean energy of the middle 80% of its filled states, over all its element's atoms, and its marks are the means around their 10% and 90% points. Its count includes its share of the bonds, so a formally empty shell has one too.", "What a shell has below the lowest energy that is counted, as in the 2s bands of N, O and F, is left out, so its count can be short.", "Energies are from the Fermi level, and states are counted down to −12 eV, or −17 for Bi 6s. A shell may have gaps between its marks, so its centre is a mean and needn't be a level. Weight in a distant band can pull a mark far out, and the centre too.", "Densities of states are of both spins, and are converged to about 5%, except beside narrow peaks and in dips. Those at the Fermi level are averaged over about 0.1 eV, so beside a steep edge they take in its tail.", "The rest of the states lies in shells that aren't named, such as most elements' outer s, or in no orbital, as between the atoms. Most metals' empty p shells aren't projected on, so their neighbours' counts and shares take in part of that weight.", "The empty d shell of Ca is projected on for the shares, and not for the counts.", "The d shell of Ca is wide enough to take in part of the neighbours' states, so its weight at the Fermi level can be too high.", "These states are calculated without spin–orbit coupling, which would split Bi 6p."], "caution": "The crystal's structure or ground state is in some doubt; see the notes after the results.", "structure": {"cell": {"a": 8.078, "b": 10.159, "c": 10.775}, "sites": [["Ca", "4a", 0, 0, 0.25], ["Bi", "8j", 0.1435, 0.3186, 0], ["F", "4d", 0.5, 0, 0], ["F", "8j", 0.1281, 0.7159, 0], ["F", "16k", 0.1025, 0.184, 0.1403], ["F", "16k", 0.2327, 0.0722, 0.3672]], "relaxed_in": "r²SCAN", "starting_structure": "a calculated one from the Alexandria database"}, "values": {"filled_shells": {"Bi 6s": {"electrons_per_atom": 1.2, "centre_eV": -9.27, "lower_mark_eV": -10.8, "upper_mark_eV": -1.3}, "Bi 6p": {"electrons_per_atom": 0.8, "centre_eV": -5.52, "lower_mark_eV": -6.7, "upper_mark_eV": -3.9}, "F 2p": {"electrons_per_atom": 5.6, "centre_eV": -3.5, "lower_mark_eV": -5.6, "upper_mark_eV": -2.4}}, "states_at_the_fermi_level_per_eV_per_atom": 0.22, "mean_states_per_eV_per_atom_in_ranges_from_the_fermi_level": {"−1.5 to 0 eV": 0.048, "−0.3 to 0 eV": 0.16, "0 to 0.3 eV": 0.19, "0 to 1.5 eV": 0.14}, "shares_at_the_fermi_level_percent": {"F 2p": 57, "Bi 6s": 34, "Bi 6p": 3, "Ca 3d": 2, "the rest": 5}, "states_at_the_fermi_level_per_eV_per_atom_of_its_element": {"Ca 3d": 0.046, "Bi 6s": 0.52, "Bi 6p": 0.043, "F 2p": 0.16}}, "ground_state": {"method": "r²SCAN", "program": "our DFT code", "energy_above_hull_meV_per_atom": 60, "magnetic_order": "none"}, "notes_on_the_results": {"notes": ["Within 1.5 eV of the Fermi level the density of states, per eV and atom and averaged over about 0.1 eV, is highest (0.24) at +0.75 eV. It stays above half of that from +0.63 to +1.28 eV. Unaveraged, it is under 0.002, as in a gap or a very light band, from about −2.17 to −0.87 eV.", "The remaining notes are on the crystal's structure and ground state.", "The ground state's Fermi level lies about 0.9 eV above a gap of about 1.3 eV, with 2 electrons between them for every 28 atoms.", "By the formula's charges, its Bi has a partly filled s shell, so in the real crystal those ions may split into two valences and open a gap. In our tests BaBiO₃, SrBiO₃ and BiO₂ were metals with one Bi site, but had gaps in lower forms with two."]}, "run_times": {"this_property": ["Our DFT code, r²SCAN single point with density of states, 2 runs (28 atoms, 6×6×6 k-mesh, 10×10×10 k-mesh for the density of states): 66 to 71 s each on 16 vCPUs (AMD EPYC).", "Of these, the runs added for the analysis of the shells (methods run: r²SCAN) used 18 vCPU-minutes.", "Of these, the runs added for the analysis of the Fermi level (methods run: r²SCAN) used 19 vCPU-minutes.", "A calculation may also rest on runs that weren't added for it."]}}